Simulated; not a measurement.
{"formula": "RbPbIrCl6", "space_group": "P-31c", "property": "electric field gradients and quadrupole couplings", "method": {"name": "r²SCAN+rVV10", "program": "dft", "known_error": "These runs use's own PAW data, which differ from the ground state's."}, "notes": ["The gradients are for atoms at rest. Vzz is the tensor's principal value of largest size. A coupling is the size of eQVzz/h, for the isotope's tabulated quadrupole moment Q (Stone, IAEA, INDC(NDS)-0833, 2021).", "Spin–orbit coupling is left out, which can move the gradients at and beside Pb and Ir. In our tests it moved some heavy elements' by next to nothing, and Bi's in Bi₂Se₃ by over half.", "We haven't compared a gradient at Pb with measurement, so the known error doesn't cover it.", "The remaining notes are on the crystal's structure and ground state.", "In our tests on compounds of Rh, Ir, Pd, Pt or Au with oxygen or a halogen, the gap in r²SCAN+rVV10 was typically 30 to 50% narrower than HSE06's, which may itself be too wide.", "With spin–orbit coupling a gap in r²SCAN+rVV10 is usually too narrow, so it needn't be nearer the real one than the gap without."], "values": {"sites": {"Rb": {"Vzz_1e21_V_per_m2": -0.94, "asymmetry": 0.0, "isotope": "87Rb", "quadrupole_coupling_size_MHz": 3.03, "highest_NQR_line_MHz": 1.51}, "Pb": {"Vzz_1e21_V_per_m2": 17.5, "asymmetry": 0.0}, "Ir": {"Vzz_1e21_V_per_m2": 1.47, "asymmetry": 0.0, "Vzz_axis": "along c", "isotope": "191Ir", "quadrupole_coupling_size_MHz": 29.0, "highest_NQR_line_MHz": 14.5}, "Cl": {"Vzz_1e21_V_per_m2": 17.5, "asymmetry": 0.46, "isotope": "35Cl", "quadrupole_coupling_size_MHz": 34.6, "highest_NQR_line_MHz": 17.9}}}, "structure": {"cell": {"a": 7.016, "c": 12.903}, "sites": [["Rb", "2b", 0, 0, 0], ["Pb", "2c", "1/3", "2/3", 0.25], ["Ir", "2d", "2/3", "1/3", 0.25], ["Cl", "12i", 0.0581, 0.3991, 0.6423]], "relaxed_in": "r²SCAN+rVV10", "starting_structure": "a calculated one from the Alexandria database"}, "ground_state": {"method": "r²SCAN+rVV10", "program": "dft", "energy_above_hull_meV_per_atom": 75, "magnetic_order": "none"}, "notes_on_the_results": {"notes": ["By Löwdin's projections in the DFT code, Ir's d orbitals hold 7.64 electrons, and dxy + dx²−y² − (dxz + dyz)/2 − dz² is +0.04, with z along the axis of Vzz. These counts move charge from anions to cations, so they compare only between sites with like neighbours, and to about 0.03 electron. A positive imbalance makes Vzz more positive, but uneven p orbitals, which aren't counted, often outweigh it.", "The gradient at Ir is less sure than the known error says."]}, "run_times": {"this_property": ["r²SCAN+rVV10 single point with electric field gradients (18 atoms, 75 k-points): 28 s on 4 vCPUs (Intel Xeon).", "r²SCAN+rVV10 single point (18 atoms, 75 k-points): 23 s on 4 vCPUs (AMD EPYC).", "Together these used 3.4 vCPU-minutes."]}}